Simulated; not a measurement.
{"formula": "Ti6Al2Ge", "space_group": "P-62m", "property": "Bader charges", "method": {"name": "r²SCAN, with Bader's analysis of the density", "program": "our DFT code", "known_error": "In our tests on over 100 crystals, our DFT code's and VASP's mean charges of an element differed by 0.01 e in the median, and by about 0.3 e at most, in perchlorates, where our DFT code's match a calculation with all the electrons."}, "notes": ["Sites are numbered by element in the order of the structure's list, and are given only where an element's atoms differ by 0.05 e or more.", "A Bader charge is not an oxidation state: in a salt it's usually smaller, and in an alloy it also counts how the atoms share the space.", "Our own script averages the atoms' charges, and gives any maximum of the density on a bond between two like atoms of a non-metal or metalloid to those atoms.", "Electrons between the atoms, as in an electride, count as an atom's unless the density has a maximum there.", "The remaining notes are on the crystal's structure and ground state.", "r²SCAN can give a metal moments that are too large, or that the real one lacks, and can choose the wrong order."], "caution": "The crystal's structure or ground state is in some doubt; see the notes after the results.", "structure": {"cell": {"a": 7.289, "c": 3.28}, "sites": [["Ti", "3f", 0.2698, 0, 0], ["Ti", "3g", 0.6094, 0, 0.5], ["Al", "2c", "1/3", "2/3", 0], ["Ge", "1b", 0, 0, 0.5]], "relaxed_in": "r²SCAN", "starting_structure": "a calculated one from the Alexandria database"}, "values": {"mean_charges_e": {"Ti": 0.85, "Al": -1.53, "Ge": -2.05}, "charges_of_unlike_sites_e": {"Ti1": 0.82, "Ti2": 0.88}, "mean_basin_volumes_Å3": {"Ti": 13.5, "Al": 23.2, "Ge": 23.3}}, "ground_state": {"method": "r²SCAN", "program": "our DFT code", "energy_above_hull_meV_per_atom": 51, "magnetic_order": "antiferromagnetic"}, "notes_on_the_results": {"notes": ["The remaining notes are on the crystal's structure and ground state.", "In its magnetic order, a distortion strains the crystal by up to 0.3%, which is averaged out in the structure that is given."]}, "run_times": {"this_property": ["Our DFT code, r²SCAN single point with Bader charges (18 atoms, 512 k-points, spin-polarised): 2.2 min on 16 vCPUs (AMD EPYC)."]}}